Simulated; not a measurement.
{"formula": "TaNbIrPd", "space_group": "Pmmm", "property": "Mössbauer parameters", "of": {"nucleus": "193Ir"}, "method": {"name": "r²SCAN", "program": "dft", "known_error": "These runs use's own PAW data, which differ from the ground state's."}, "notes": ["Spin–orbit coupling is left out, which can move the gradients at and beside Ta and Ir. In our tests it moved some heavy elements' by next to nothing, and Bi's in Bi₂Se₃ by over half."], "values": {"sites": {"Ir": {"isomer_shift_mm_per_s": 1.16, "quadrupole_splitting_mm_per_s": -1.12, "Vzz_1e21_V_per_m2": -7.25, "asymmetry": 0.02, "Vzz_axis": "along b"}}}, "structure": {"cell": {"a": 3.99, "b": 3.976, "c": 4.009}, "sites": [["Ta", "1a", 0, 0, 0], ["Nb", "1d", 0.5, 0, 0.5], ["Ir", "1f", 0.5, 0.5, 0], ["Pd", "1g", 0, 0.5, 0.5]], "relaxed_in": "r²SCAN", "starting_structure": "a calculated one from the Alexandria database"}, "ground_state": {"method": "r²SCAN", "program": "dft", "energy_above_hull_meV_per_atom": 84, "magnetic_order": "none"}, "notes_on_the_results": {"notes": ["The parameters are for atoms at rest. Velocities are for the γ ray of 73 keV. The splitting has the sign of eQVzz, for the ground level's tabulated quadrupole moment Q of +751 mb (Stone, IAEA, INDC(NDS)-0833, 2021).", "By Löwdin's projections in the DFT code, Ir's d orbitals hold 7.93 electrons, and dxy + dx²−y² − (dxz + dyz)/2 − dz² is +0.02, with z along the axis of Vzz. These counts move charge from anions to cations, so they compare only between sites with like neighbours, and to about 0.03 electron. A positive imbalance makes Vzz more positive, but uneven p orbitals, which aren't counted, often outweigh it.", "The isomer shift is against Ir metal, from the density at the nucleus by a straight line that is fitted to the measured shifts of 7 sites. So few sites make the known error itself unsure, and five of them are complex ions, which we calculated in salts of our own choice."]}, "run_times": {"this_property": ["r²SCAN single point with electric field gradients (4 atoms, 15,200 k-points): 3.6 min on 4 vCPUs (Intel Xeon).", "r²SCAN single point with electric field gradients on a coarser k-mesh as a check (4 atoms, 6,300 k-points): 96 s on 4 vCPUs (Intel Xeon).", "r²SCAN single point (4 atoms, 3,168 k-points): 30 s on 4 vCPUs (AMD EPYC).", "Together these used 23 vCPU-minutes."]}}